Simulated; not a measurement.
{"formula": "Rh5Zn", "space_group": "Cmmm", "property": "orbital make-up of the electronic states", "method": {"name": "r²SCAN, with Löwdin's projections of the states", "program": "our DFT code", "known_error": "In our tests on 61 crystals, our DFT code and VASP agreed within 0.05 eV on a centre and 1 point on a share nine times in ten, but another choice of orbitals often changes a share by 10 to 60% of itself, and typically moves a centre by 0.1 eV, or by 0.3 for an early metal's d and 0.7 for a metal's p."}, "notes": ["Our DFT code projects the states on free atoms' orbitals, made orthogonal by Löwdin's method, and our own script averages over energy, so counts and shares are approximate.", "A shell's centre is the mean energy of the middle 80% of its filled states, over all its element's atoms, and its marks are the means around their 10% and 90% points. Its count includes its share of the bonds, so a formally empty shell has one too.", "In our tests against measurement (in arXiv:1505.05245 and arXiv:2007.11150), r²SCAN put the d states of Zn and Cd 1.6 to 3.2 eV too high.", "Energies are from the Fermi level, and states are counted down to −12 eV, or −17 for Zn 3d. A shell may have gaps between its marks, so its centre is a mean and needn't be a level. Weight in a distant band can pull a mark far out, and the centre too.", "Densities of states are of both spins, and are converged to about 5%, except beside narrow peaks and in dips. Those at the Fermi level are averaged over about 0.1 eV, so beside a steep edge they take in its tail.", "The rest of the states lies in shells that aren't named, such as most elements' outer s, or in no orbital, as between the atoms. Most metals' empty p shells aren't projected on, so their neighbours' counts and shares take in part of that weight."], "caution": "The crystal's structure or ground state is in some doubt; see the notes after the results.", "structure": {"cell": {"a": 3.796, "b": 11.463, "c": 3.779}, "sites": [["Rh", "2a", 0, 0, 0], ["Rh", "4i", 0, 0.334, 0], ["Rh", "4j", 0, 0.1694, 0.5], ["Zn", "2c", 0.5, 0, 0.5]], "relaxed_in": "r²SCAN", "starting_structure": "a calculated one from the Alexandria database"}, "values": {"filled_shells": {"Rh 4d": {"electrons_per_atom": 8.2, "centre_eV": -2.83, "lower_mark_eV": -5.2, "upper_mark_eV": -0.6}, "Zn 3d": {"electrons_per_atom": 10.0, "centre_eV": -7.05, "lower_mark_eV": -7.2, "upper_mark_eV": -6.1}}, "states_at_the_fermi_level_per_eV_per_atom": 1.23, "mean_states_per_eV_per_atom_in_ranges_from_the_fermi_level": {"−1.5 to 0 eV": 1.3, "−0.3 to 0 eV": 1.26, "0 to 0.3 eV": 1.17, "0 to 1.5 eV": 0.8}, "shares_at_the_fermi_level_percent": {"Rh 4d": 93, "the rest": 7}, "states_at_the_fermi_level_per_eV_per_atom_of_its_element": {"Rh 4d": 1.37, "Zn 3d": 0.036}}, "ground_state": {"method": "r²SCAN", "program": "our DFT code", "energy_above_hull_meV_per_atom": 59, "magnetic_order": "ferromagnetic", "kind_of_order_is_decided_in_this_method": false}, "notes_on_the_results": {"notes": ["Within 1.5 eV of the Fermi level the density of states, per eV and atom and averaged over about 0.1 eV, is highest (1.52) at −0.40 eV. Within 1.5 eV of the Fermi level it is lowest (0.26) at +1.45 eV.", "The remaining notes are on the crystal's structure and ground state.", "The magnetic order is undecided, since the lowest states are too close to rank with confidence. DFT often gives a metal weak moments that the real one lacks, so this one's may not be real."]}, "run_times": {"this_property": ["Our DFT code, r²SCAN single point with density of states, 2 runs (6 atoms, 5,508-point k-mesh for the density of states, spin-polarised): 96 s (900 k-points) and 3.5 min (3,150 k-points) on 16 vCPUs (Intel Xeon)."]}}